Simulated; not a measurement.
{"formula": "NbC", "space_group": "Fm-3m", "property": "the optical frequencies, with the atoms that move in each", "method": {"name": "lattice dynamics at Γ, starting from the crystal as relaxed in OFR2", "program": "VASP 6.6.1", "run_in": "OFR2", "as_run": ["VASP calculated the vibrations at Γ from displacements in OFR2, for the relaxed crystal."], "in_general": "The harmonic frequencies at the zone centre of the primitive cell are calculated in the ground state's own method and magnetic order, for a metal or an insulator. They leave out the longitudinal shift, anharmonicity and the rest of the zone, so they can't show that a crystal is stable. Against 15 or more crystals' measurements, r²SCAN's and HSE06's highest frequency was typically 2 or 3% off, more if soft. Our DFT code gives the force constants, or VASP the forces on displaced atoms, from which our own scripts take them. The scripts impose the crystal's symmetry and the acoustic sum rule, and find the modes."}, "notes": ["VASP calculated the vibrations at Γ from displacements in OFR2, for the relaxed crystal."], "structure": {"cell": {"a": 4.476}, "sites": [["Nb", "4a", 0, 0, 0], ["C", "4b", 0.5, 0.5, 0.5]], "relaxed_in": "OFR2", "starting_structure": "a measured one from the Crystallography Open Database"}, "values": {"lowest_optical_vibration_at_Γ_in_cm⁻¹": 521, "highest_vibration_at_Γ_without_the_longitudinal_shift_in_cm⁻¹": 521}, "notes_on_the_results": {"notes": ["Optical vibrations at Γ in cm⁻¹: 521 (×3). Its kinetic energy is 89% C and 11% Nb.", "Each element's frequency in cm⁻¹, if one of its atoms moved in every primitive cell, all in step, with the other atoms held, as a root mean square over sites and directions: Nb 176 and C 490. That leaves out the forces between an atom and its own copies, the nearest 3.2 Å away, so an atom that moved alone could be far faster. The root mean square of all the frequencies at Γ, with the three acoustic ones as zero, is 368 cm⁻¹."]}, "run_times": {"this_calculation": ["VASP, OFR2 forces in one displaced cell for Γ phonons, 4 runs (2 atoms, 21×21×21 k-mesh): 2.9 to 3.8 min each on 16 vCPUs, summing to 14 min."]}}